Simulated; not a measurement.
{"series": "Permittivity and gap: Ruddlesden–Popper Sr₃M₂O₇, as a (001) film at −2% biaxial strain", "what_changes": "M", "about": "These values are gathered from the members' own records, and the series may have further members that aren't given here. A pair of members is compared in the methods that have both. The methods disagree on it if two put it in opposite orders, each by more than any stated margin, and it's otherwise too close to tell if one is within that margin. Signs are counted likewise. A percentage is null where the mean size is within the margin. Agreement between methods doesn't show that they're right.", "quantities": [{"quantity": "1000 over the static permittivity normal to the film", "methods_and_checks": [{"for": ["Hf", "Zr"], "about": "DFT in VASP at 0 K, in small ordered cells, from structures that the learned potential PET-MAD proposed. Each functional has its own relaxations. A ferroelectric cell's permittivity is that of one frozen domain. So a dopant or strain that makes it more polar can lower it here, and yet raise it at room temperature, by bringing the Curie point nearer. No such permittivity has a check against measurements. Of the checks against measurements that bear on such cells, r²SCAN+rVV10 passed 2 and missed 1, as the members' records say."}, {"for": ["Ti"], "about": "DFT in VASP at 0 K, in small ordered cells, from structures that the learned potential PET-MAD proposed. Each functional has its own relaxations. A ferroelectric cell's permittivity is that of one frozen domain. So a dopant or strain that makes it more polar can lower it here, and yet raise it at room temperature, by bringing the Curie point nearer. No such permittivity has a check against measurements. Of the checks against measurements that bear on such cells, r²SCAN+rVV10 passed 2 and missed 3, as the members' records say."}], "members": [{"member": "Hf", "r²SCAN+rVV10": 60.7, "PBEsol": 56.7, "LDA": 60.0}, {"member": "Ti", "r²SCAN+rVV10": 28.9, "PBEsol": 27.8, "LDA": 31.4}, {"member": "Zr", "note": "By formal charges, its ions' shifts give a polarisation in µC/cm² of 3.3 in r²SCAN+rVV10, 4.5 in PBEsol and 4.5 in the LDA.", "r²SCAN+rVV10": 52.3, "PBEsol": 49.0, "LDA": 52.2}], "agreement": {"margin": 0.6, "all methods": {"on_each_member's_sign": {"agree": 3, "disagree": 0}, "on_each_pair's_order": {"agree": 3, "disagree": 0}}, "PBEsol against r²SCAN+rVV10": {"on_each_member's_sign": {"agree": 3, "disagree": 0}, "on_each_pair's_order": {"agree": 3, "disagree": 0}, "mean_difference": -2.8, "mean_absolute_difference_as_percent_of_the_mean_size": 5.9, "mean_absolute_difference_in_changes_between_members_as_percent_of_their_mean_size": 9.1}, "LDA against r²SCAN+rVV10": {"on_each_member's_sign": {"agree": 3, "disagree": 0}, "on_each_pair's_order": {"agree": 3, "disagree": 0}, "mean_difference": 0.567, "mean_absolute_difference_as_percent_of_the_mean_size": 2.3, "mean_absolute_difference_in_changes_between_members_as_percent_of_their_mean_size": 10.1}}}, {"quantity": "1000 over the mean static permittivity", "methods_and_checks": [{"for": ["Hf", "Zr"], "about": "DFT in VASP at 0 K, in small ordered cells, from structures that the learned potential PET-MAD proposed. Each functional has its own relaxations. A ferroelectric cell's permittivity is that of one frozen domain. So a dopant or strain that makes it more polar can lower it here, and yet raise it at room temperature, by bringing the Curie point nearer. No such permittivity has a check against measurements. Of the checks against measurements that bear on such cells, r²SCAN+rVV10 passed 2 and missed 1, as the members' records say."}, {"for": ["Ti"], "about": "DFT in VASP at 0 K, in small ordered cells, from structures that the learned potential PET-MAD proposed. Each functional has its own relaxations. A ferroelectric cell's permittivity is that of one frozen domain. So a dopant or strain that makes it more polar can lower it here, and yet raise it at room temperature, by bringing the Curie point nearer. No such permittivity has a check against measurements. Of the checks against measurements that bear on such cells, r²SCAN+rVV10 passed 2 and missed 3, as the members' records say."}], "members": [{"member": "Hf", "r²SCAN+rVV10": 39.7, "PBEsol": 37.6, "LDA": 39.1}, {"member": "Ti", "r²SCAN+rVV10": 18.9, "PBEsol": 16.0, "LDA": 18.9}, {"member": "Zr", "note": "By formal charges, its ions' shifts give a polarisation in µC/cm² of 3.3 in r²SCAN+rVV10, 4.5 in PBEsol and 4.5 in the LDA.", "r²SCAN+rVV10": 37.4, "PBEsol": 35.9, "LDA": 38.5}], "agreement": {"margin": 0.5, "all methods": {"on_each_member's_sign": {"agree": 3, "disagree": 0}, "on_each_pair's_order": {"agree": 3, "disagree": 0}}, "PBEsol against r²SCAN+rVV10": {"on_each_member's_sign": {"agree": 3, "disagree": 0}, "on_each_pair's_order": {"agree": 3, "disagree": 0}, "mean_difference": -2.17, "mean_absolute_difference_as_percent_of_the_mean_size": 6.8, "mean_absolute_difference_in_changes_between_members_as_percent_of_their_mean_size": 6.7}, "LDA against r²SCAN+rVV10": {"on_each_member's_sign": {"agree": 3, "disagree": 0}, "on_each_pair's_order": {"agree": 3, "disagree": 0}, "mean_difference": 0.167, "mean_absolute_difference_as_percent_of_the_mean_size": 1.8, "mean_absolute_difference_in_changes_between_members_as_percent_of_their_mean_size": 8.2}}}, {"quantity": "the permittivity between fields of ±1 MV/cm normal to the film", "methods_and_checks": [{"for": ["Hf", "Zr"], "about": "DFT in VASP at 0 K, in small ordered cells, from structures that the learned potential PET-MAD proposed. Each functional has its own relaxations. For such cells it has no check against measurements."}, {"for": ["Ti"], "about": "DFT in VASP at 0 K, in small ordered cells, from structures that the learned potential PET-MAD proposed. Each functional has its own relaxations. Of the checks against measurements that bear on such cells, r²SCAN+rVV10 passed none and missed 1, as the members' records say."}], "members": [{"member": "Hf", "r²SCAN+rVV10": 16.5, "PBEsol": 17.7, "LDA": 16.7}, {"member": "Ti", "r²SCAN+rVV10": 34.6, "PBEsol": 36.0, "LDA": 31.8}, {"member": "Zr", "r²SCAN+rVV10": 19.1, "PBEsol": 20.5, "LDA": 19.2}], "agreement": {"margin": 1.0, "all methods": {"on_each_member's_sign": {"agree": 3, "disagree": 0}, "on_each_pair's_order": {"agree": 3, "disagree": 0}}, "PBEsol against r²SCAN+rVV10": {"on_each_member's_sign": {"agree": 3, "disagree": 0}, "on_each_pair's_order": {"agree": 3, "disagree": 0}, "mean_difference": 1.33, "mean_absolute_difference_as_percent_of_the_mean_size": 5.7, "mean_absolute_difference_in_changes_between_members_as_percent_of_their_mean_size": 1.1}, "LDA against r²SCAN+rVV10": {"on_each_member's_sign": {"agree": 3, "disagree": 0}, "on_each_pair's_order": {"agree": 3, "disagree": 0}, "mean_difference": -0.833, "mean_absolute_difference_as_percent_of_the_mean_size": 4.4, "mean_absolute_difference_in_changes_between_members_as_percent_of_their_mean_size": 16.6}}}, {"quantity": "the gap, in eV", "methods_and_checks": ["DFT in VASP at 0 K, in small ordered cells, from structures that the learned potential PET-MAD proposed. Each functional has its own relaxations, but for the hybrids and any G₀W₀, which are on the r²SCAN+rVV10 structures. Of the checks against measurements that bear on such cells, HSE06 passed 1 and missed none, as the members' records say."], "members": [{"member": "Hf", "r²SCAN+rVV10": 4.88, "PBEsol": 4.25, "LDA": 4.25, "HSE06": 5.92, "dielectric-dependent hybrid": 6.51}, {"member": "Ti", "r²SCAN+rVV10": 2.53, "PBEsol": 2.14, "LDA": 2.16, "HSE06": 3.65, "dielectric-dependent hybrid": 3.78}, {"member": "Zr", "r²SCAN+rVV10": 4.42, "PBEsol": 3.88, "LDA": 3.88, "HSE06": 5.48, "dielectric-dependent hybrid": 6.03}], "agreement": {"margin": 0.02, "all methods": {"on_each_member's_sign": {"agree": 3, "disagree": 0}, "on_each_pair's_order": {"agree": 3, "disagree": 0}}, "PBEsol against r²SCAN+rVV10": {"on_each_member's_sign": {"agree": 3, "disagree": 0}, "on_each_pair's_order": {"agree": 3, "disagree": 0}, "mean_difference": -0.52, "mean_absolute_difference_as_percent_of_the_mean_size": 13.2, "mean_absolute_difference_in_changes_between_members_as_percent_of_their_mean_size": 10.2}, "LDA against r²SCAN+rVV10": {"on_each_member's_sign": {"agree": 3, "disagree": 0}, "on_each_pair's_order": {"agree": 3, "disagree": 0}, "mean_difference": -0.513, "mean_absolute_difference_as_percent_of_the_mean_size": 13.0, "mean_absolute_difference_in_changes_between_members_as_percent_of_their_mean_size": 11.1}, "HSE06 against r²SCAN+rVV10": {"on_each_member's_sign": {"agree": 3, "disagree": 0}, "on_each_pair's_order": {"agree": 3, "disagree": 0}, "mean_difference": 1.07, "mean_absolute_difference_as_percent_of_the_mean_size": 27.2, "mean_absolute_difference_in_changes_between_members_as_percent_of_their_mean_size": 3.4}, "dielectric-dependent hybrid against r²SCAN+rVV10": {"on_each_member's_sign": {"agree": 3, "disagree": 0}, "on_each_pair's_order": {"agree": 3, "disagree": 0}, "mean_difference": 1.5, "mean_absolute_difference_as_percent_of_the_mean_size": 38.0, "mean_absolute_difference_in_changes_between_members_as_percent_of_their_mean_size": 16.2}}}]}